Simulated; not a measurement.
{"title": "Diffusion of Zn through RuTi, by Ru vacancies", "series": ["Guests in RuTi, on the Ru site", "Zn in intermetallic compounds, on a host atom's site"], "method": "Plane-wave PAW DFT in our DFT code, in a neutral periodic cell of the ideal crystal, of fixed size, at 0 K, with no zero-point energy or spin–orbit coupling. The learned potential PET-OMat-S 1.0 proposed starting structures, and gives none of the values. r²SCAN relaxed them with quicker settings: a 2×2×2 k-mesh, a smearing of 0.2 eV, coarser grids, larger cores for a host's late metals, and plane waves that fade out around 390 eV. r²SCAN's energies are single points at those structures, on a 5×5×5 mesh (interpolated from a coarser one) with that cutoff at 450 eV and a search for lower electronic and magnetic states, and are extrapolated from a smearing of 0.1 eV to none. PBEsol, RPBE and optB86b-vdW gave single points on the coarse mesh, with spin only where r²SCAN has moments and with those structures stretched to each one's own lattice, and take r²SCAN's correction for the mesh.", "search": "The potential found 9 forms and tried 42 paths between them. r²SCAN then made 11 relaxations, screened the saddles that could matter by single points, and made 4 climbing-image elastic bands, from bent starts. No saddle's vibrations were calculated. The search allows one vacancy, within 5.6 Å of the guest, and at most one host atom on a wrong site, so it leaves out clusters of vacancies. This is diffusion through the perfect lattice, while in a real film grain boundaries are often much faster.", "definitions": "The migration barrier is the highest saddle of the lowest path found on which the guest can travel without end, over the defect's lowest form. The pair has to travel as a whole, so the vacancy must also get round the guest, or leave it and come back. A binding energy is positive where the two attract. The activation energies are the highest saddle over the lone guest on its site, with and without the cost of making the vacancy, and hold at low temperature while few guests are paired. But where a vacancy costs less than the binding energy, most guests on these sites are paired in equilibrium, so the one with equilibrium vacancies counts from the pair, and equals the migration barrier. Clusters aren't allowed for. A guest that prefers another sort of site has to pay that difference too. A removed host atom goes to a reservoir at either of two limits. Each is where the host meets that pure element (hexagonal close-packed Ru; hexagonal close-packed Ti) or, if that comes first, where the other element's vacancies cost nothing. Each method has its own limits, which are named as in r²SCAN. These are outer bounds, which ignore antisites, the host's other compounds and any that the guest would form. A relaxation volume is by how much the defect would swell a free crystal, and directions are on the conventional cell's three axes.", "known_errors": "Against measurements, the main method's activation energies with equilibrium vacancies, taken at a pure element's chemical potential or midway between the two and not at these records' narrower limits, were 51% off on average (2.25 eV, and at worst 101% too high, for Mo in MoSi₂) for 10 cases in TiC, ZrC, NbC, NiAl, MoSi₂, TiSi₂, CoSi₂ and TiN, and 9 were too high. That misses our mark for the values. The other functionals erred alike. The cell's size and the search's limits explain a part. The rest, which wasn't tested, is probably that real samples are off stoichiometry, and diffuse by clusters of defects or along boundaries. So diffusion in a real film may be many decades faster. The barrier wasn't checked apart from the other terms. In tests, a final mesh 1.6 times as dense moved 9 barriers by 0.01 eV on average (0.4% of their size, and 0.03 eV at most), and 21 vacancies' formation energies by 0.03 eV on average (1.4% of their size, and 0.13 eV at most). Cells of twice the size moved 14 barriers by 0.09 eV on average (3.0% of their size, and 0.39 eV at most), and 12 vacancies' formation energies by 0.07 eV on average (2.3% of their size, and 0.29 eV at most). VASP in our DFT code's place moved 7 barriers by 0.01 eV on average (0.3% of their size, and 0.02 eV at most), and 4 vacancies' formation energies by 0.01 eV on average (0.3% of their size, and 0.02 eV at most). The search can miss a lower path or form. Of 53 routes that a test searched again, twice as hard and with other potentials, 4 ended with a saddle or a resting form over 0.1 eV lower, and 2 with one that much higher, by up to 23% of the barrier. Binding energies are less sure in proportion. The denser mesh moved 7 of them by 0.03 eV on average (9% of their size, and 0.06 eV at most), and the larger cells moved 10 by 0.04 eV (10%, and 0.14 eV at most).", "doubts": ["Some of these results are doubtful; see the notes after them."], "host": {"name": "RuTi", "structure": "CsCl type", "space_group": "Pm-3m (221)", "r²SCAN lattice constants, Å": [3.066, 3.066, 3.066], "r²SCAN bulk modulus, GPa": 229, "supercell": "108 sites, at least 13.01 Å from their images", "formation energy, eV per atom": {"r²SCAN": -0.85, "PBEsol": -0.75, "RPBE": -0.74, "optB86b-vdW": -0.76}, "r²SCAN mean Bader charges, e": {"Ru": -1.45, "Ti": 1.45}, "r²SCAN chemical potentials, in eV from the pure elements'": {"Ru-rich": {"Ru": 0.0, "Ti": -1.7}, "Ti-rich": {"Ru": -1.7, "Ti": 0.0}}}, "values": {"migration barrier, eV": {"r²SCAN": 4.21, "PBEsol": 4.07, "RPBE": 3.84, "optB86b-vdW": 3.97}, "vacancy's formation energy, eV": {"against pure Ru": {"r²SCAN": 2.89, "PBEsol": 2.72, "RPBE": 2.51, "optB86b-vdW": 2.67}, "Ru-rich": {"r²SCAN": 2.89, "PBEsol": 2.72, "RPBE": 2.51, "optB86b-vdW": 2.67}, "Ti-rich": {"r²SCAN": 1.19, "PBEsol": 1.21, "RPBE": 1.03, "optB86b-vdW": 1.14}}, "activation energy with equilibrium vacancies, eV": {"Ru-rich": {"r²SCAN": 7.05, "PBEsol": 6.75, "RPBE": 6.32, "optB86b-vdW": 6.6}, "Ti-rich": {"r²SCAN": 5.36, "PBEsol": 5.24, "RPBE": 4.84, "optB86b-vdW": 5.07}}, "binding energy of the lowest pair, eV": {"r²SCAN": 0.05, "PBEsol": 0.04, "RPBE": 0.03, "optB86b-vdW": 0.03}, "activation energy at a fixed concentration of vacancies, eV": {"r²SCAN": 4.17, "PBEsol": 4.03, "RPBE": 3.81, "optB86b-vdW": 3.93}, "r²SCAN binding energy of a pair 5.31 Å apart, eV": 0.05, "the path's highest hop that moves the guest": {"in which": "the guest moves 3.11 Å", "its top over the lowest pair, eV": {"r²SCAN": 3.54, "PBEsol": 3.36, "RPBE": 3.14, "optB86b-vdW": 3.23}}, "directions": "That barrier is for travel in all three dimensions.", "agreement": "r²SCAN, PBEsol, RPBE and optB86b-vdW put the migration barrier from 3.84 to 4.21 eV, a spread of 9% of r²SCAN's value."}, "rates": {"about": "Each is log₁₀ of a rate in s⁻¹, as ν exp(−E/kT) with that functional's energy. ν is 4.6 THz, the frequency in a sine-shaped well of the limiting hop's r²SCAN height, length and mass. That leaves out the entropy and the number of equivalent hops, which can add two or more decades, and an error of 0.1 eV is 0.75 decades at 400 °C.", "one pair's passages over the highest saddle": {"100 °C": {"r²SCAN": -44.2, "PBEsol": -42.3, "RPBE": -39.2, "optB86b-vdW": -40.9}, "400 °C": {"r²SCAN": -18.9, "PBEsol": -17.8, "RPBE": -16.1, "optB86b-vdW": -17.0}, "800 °C": {"r²SCAN": -7.1, "PBEsol": -6.5, "RPBE": -5.4, "optB86b-vdW": -6.0}}}, "the lowest form, in r²SCAN": {"form": "The guest is on a site of Ru, 0.04 Å from its centre. Empty site: Ru (5.3 Å from the guest).", "guest's nearest atoms' distances, Å": {"Ti": [2.66, 2.66, 2.66, 2.69, 2.69, 2.69, 2.71, 2.71], "Ru": [3.02, 3.03, 3.03, 3.07, 3.08, 3.08]}, "guest's Bader charge, e": -0.58, "guest's Bader volume, Å³": 15.1, "guest's moment, μB": 0.0, "relaxation volume, Å³": -2.2, "atoms around the guest (x y z from it, Å)": "Ti -1.52 1.52 -1.56; Ti 1.57 1.52 1.52; Ti -1.52 -1.57 1.52; Ti 1.57 1.52 -1.57; Ti -1.52 -1.57 -1.57; Ti 1.57 -1.57 1.52; Ti -1.57 1.56 1.57; Ti 1.57 -1.57 -1.56; Ru 0.02 -0.02 3.02; Ru -3.03 -0.02 -0.02; Ru 0.02 3.03 -0.02; Ru 0.03 -0.03 -3.07; Ru 0.03 -3.08 -0.03; Ru 3.08 -0.03 -0.03"}, "the highest saddle, in r²SCAN": {"on a hop in which": "an atom of Ru moves 3.09 Å", "that atom's nearest atoms' distances, Å": {"Ti": [2.33, 2.33, 2.34, 2.34]}, "guest's nearest atoms' distances, Å": {"Ti": [2.65, 2.66, 2.66, 2.66, 2.71, 2.71, 2.72, 2.72], "Ru": [2.98, 3.01, 3.06, 3.08, 3.08]}, "guest's Bader charge, e": -0.71, "guest's Bader volume, Å³": 16.2, "guest's moment, μB": 0.0, "relaxation volume, Å³": 2.9, "atoms around the guest (x y z from it, Å)": "Ti 1.53 1.56 -1.51; Ti 1.53 -1.56 -1.51; Ti -1.58 1.55 -1.47; Ti -1.58 -1.55 -1.47; Ti 1.52 -1.68 1.49; Ti 1.52 1.67 1.50; Ti -1.52 1.51 1.67; Ti -1.52 -1.52 1.67; Ru -0.03 0.00 -2.98; Ru 3.01 0.00 0.06; Ru -3.06 0.00 0.09; Ru -0.03 3.07 0.06; Ru -0.03 -3.08 0.06; Ru 1.50 -0.01 3.12"}, "path": {"about": "Energies here are r²SCAN's with the quicker settings, over form A, which is the lowest with the final ones. These hops can be repeated without end, and each round advances the guest by 1.77 Å along [1 -1 -1] on average.", "forms": {"A": {"energy, eV": 0.0, "form": "The guest is on a site of Ru, 0.04 Å from its centre. Empty site: Ru (5.3 Å from the guest)."}, "B": {"energy, eV": 0.04, "form": "The guest is on a site of Ru, 0.03 Å from its centre. Empty site: Ru (4.3 Å from the guest)."}, "C": {"energy, eV": 0.11, "form": "The guest is on a site of Ru, 0.02 Å from its centre. Empty site: Ru (3.1 Å from the guest)."}}, "hops": [{"from": "B", "to": "C", "in which": "an atom of Ru moves 3.09 Å", "top, eV": 4.2}, {"from": "C", "to": "C", "in which": "the guest moves 3.11 Å", "top, eV": 3.52}, {"from": "C", "to": "B", "in which": "an atom of Ru moves 3.09 Å", "top, eV": 4.2}]}, "notes_on_the_results": {"doubts": ["A host atom's hop limits the path, and atoms can take wrong sites well under its top. Cycles with two host atoms on wrong sites weren't tried, so the barrier is an upper bound."]}, "run_times": ["r²SCAN relaxation of the perfect supercell, in our DFT code (108 atoms): 68 s on 16 vCPUs (AMD EPYC).", "r²SCAN single points at the full cutoff, on the fine mesh with a search for lower electronic states, and on the coarse mesh, in our DFT code, 2 runs (107 to 108 atoms): 961 to 1,206 s each on 16 vCPUs (AMD EPYC).", "single points in PBEsol, RPBE, optB86b-vdW, in our DFT code, 2 runs (107 to 108 atoms): 183 to 217 s each on 8 vCPUs (AMD EPYC).", "relaxations of a reference crystal or molecule in each functional, in our DFT code, 8 runs (2 atoms): 6 to 14 s each on 8 vCPUs (AMD EPYC).", "a search for forms and paths with the learned potential PET-OMat-S 1.0, which only proposes structures (107 atoms): 283 s on 8 vCPUs (Intel Xeon).", "a stretch of the search for the lowest path, which is many r²SCAN relaxations and elastic bands, in our DFT code (107 atoms): 113 s on one H100.", "r²SCAN single points at the full cutoff, on the fine mesh with a search for lower electronic states, and on the coarse mesh, in our DFT code, 5 runs (107 to 108 atoms): 40 to 43 s each on one H100.", "single points in PBEsol, RPBE, optB86b-vdW, in our DFT code, 2 runs (107 to 108 atoms): 11 to 32 s each on one H100.", "a search for single sites' forms with the learned potential PET-OMat-S 1.0, which only proposes structures, 2 runs (107 to 108 atoms): 37 to 382 s each on 4 vCPUs (AMD EPYC).", "r²SCAN relaxations of one site, in our DFT code, 2 runs (107 to 108 atoms): 60 to 123 s each on 8 vCPUs (AMD EPYC, AMD EPYC 9755)."]}